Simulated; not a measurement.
{"formula": "TbPO4", "space_group": "I4_1/amd", "property": "the optical frequencies, with the atoms that move in each", "method": {"name": "lattice dynamics at Γ, starting from the crystal as relaxed in B3LYP", "program": "our DFT code", "run_in": "B3LYP", "as_run": ["Our DFT code calculated the vibrations at Γ by perturbation theory in B3LYP, for the relaxed crystal."], "in_general": "The harmonic frequencies at the zone centre of the primitive cell are calculated in the ground state's own method and magnetic order, for a metal or an insulator. They leave out the longitudinal shift, anharmonicity and the rest of the zone, so they can't show that a crystal is stable. Against 15 or more crystals' measurements, r²SCAN's and HSE06's highest frequency was typically 2 or 3% off, more if soft. Our DFT code gives the force constants, or VASP the forces on displaced atoms, from which our own scripts take them. The scripts impose the crystal's symmetry and the acoustic sum rule, and find the modes.", "caveats": ["Our PAW files hold the 4f electrons of Tb in the core, as those of a trivalent ion, so its 4f moments and levels are left out unless a method treats that shell by name."]}, "notes": ["Our DFT code calculated the vibrations at Γ by perturbation theory in B3LYP, for the relaxed crystal."], "structure": {"origin_choice": 2, "cell": {"a": 6.987, "c": 6.09}, "sites": [["Tb", "4a", 0, 0.75, 0.125], ["P", "4b", 0, 0.25, 0.375], ["O", "16h", 0, 0.0773, 0.2169]], "relaxed_in": "B3LYP", "starting_structure": "a measured one from the Crystallography Open Database"}, "values": {"lowest_optical_vibration_at_Γ_in_cm⁻¹": 131, "highest_vibration_at_Γ_without_the_longitudinal_shift_in_cm⁻¹": 1043}, "notes_on_the_results": {"notes": ["Optical vibrations at Γ in cm⁻¹, each with the element that has the largest share of its kinetic energy: 131 (100% O), 132 (×2, 78% Tb), 140 (93% Tb), 186 (×2, 73% O), 189 (×2, 46% O), 229 (100% O), 262 (54% O), 280 (×2, 76% O), 294 (66% O), 324 (×2, 97% O), 333 (100% O), 418 (100% O), 484 (100% O), 520 (×2, 73% O), 552 (100% O), 577 (×2, 79% O), 626 (67% O), 650 (71% O), 972 (100% O), 975 (×2, 58% O), 986 (100% O), 1003 (×2, 58% O), 1042 (59% O), 1043 (54% O). In a polar crystal these are the transverse frequencies.", "Each element's frequency in cm⁻¹, if one of its atoms moved in every primitive cell, all in step, with the other atoms held, as a root mean square over sites and directions: Tb 150, P 730 and O 588. The root mean square of all the frequencies at Γ, with the three acoustic ones as zero, is 568 cm⁻¹."]}, "run_times": {"this_calculation": ["Our DFT code, B3LYP DFPT Γ-point phonons with their ground state (12 atoms, 4×4×4 k-mesh): 10 min on 16 vCPUs (AMD EPYC)."]}}